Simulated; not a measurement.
{"formula": "NbSiO4", "space_group": "I4_1/amd", "property": "relaxed structure and formation energy", "method": {"name": "r²SCAN", "program": "dft", "known_error": "On oxides and halides in our tests, it missed measured formation enthalpies by 0.07 eV per atom and volumes by 1% on average. Its competing phases and elements may have used any of our builds. Put on one zero, their energies agreed within 0.13 meV per atom in nine of ten, but about one magnetic run in fifty ended in another state."}, "notes": ["A learned potential took the relaxation's first steps, and DFT finished it. No distortion of lower symmetry was looked for, except any that an order of spins or orbitals brings, so the crystal may be unstable against one.", "The hull is built from a list of measured and predicted phases of these elements, in the same method. Most of those were relaxed by a learned potential and then loosely by DFT, which in a few left the potential's cell as it was.", "In our tests the cohesive energies of 22 transition metals missed by 0.4 eV per atom on average, and a compound carries its elements' errors in proportion.", "The formation energy is relative to bcc Nb, diamond Si and O₂ molecules.", "Our list of phases has no other structure of this formula, so none was compared.", "r²SCAN can choose the wrong magnetic order, or give one to a crystal that really has none."], "caution": "Some of these results are doubtful; see the notes after them.", "structure": {"origin_choice": 2, "cell": {"a": 6.612, "c": 5.861}, "sites": [["Nb", "4a", 0, 0.75, 0.125], ["Si", "4b", 0, 0.25, 0.375], ["O", "16h", 0, 0.0702, 0.1876]], "relaxed_in": "r²SCAN", "before_relaxation": {"source": "a calculated one from the Alexandria database", "space_group": "I4_1/amd", "origin_choice": 2, "cell": {"a": 6.687, "c": 5.928}, "sites": [["Nb", "4a", 0, 0.75, 0.125], ["Si", "4b", 0, 0.25, 0.375], ["O", "16h", 0, 0.0703, 0.1875]]}}, "values": {"formation_energy_eV_per_atom": -2.806, "energy_above_hull_meV_per_atom": 101, "cohesive_energy_eV_per_atom": 6.55, "band_gap_eV": 0.91, "gap_is_direct": false, "least_direct_gap_eV": 1.21, "density_g_per_cm3": 4.8, "volume_Å3_per_atom": 10.68, "magnetic_order": "antiferromagnetic", "kind_of_order_is_decided_in_this_method": true, "net_moment_μB_per_formula_unit": 0.0, "dimensions_of_bonding": 3, "is_polar": false, "nearest_neighbours_Å": {"Si–O": 1.62, "Nb–O": 2.15}, "neighbours": {"Nb": "8 O (4 at 2.15 and 4 at 2.18 Å)", "Si": "4 O at 1.62 Å [SiO₄ tetrahedron, angles 95 to 117°]", "O": "1 Si at 1.62 Å and 2 Nb at 2.15 and 2.18 Å"}, "shortest_distances_of_other_pairs_Å": {"Nb–Si": 2.93, "Nb–Nb": 3.62, "Si–Si": 3.62}, "lowest_mixture_of_other_formulas": [{"formula": "NbO2", "space_group": "I4_1/a", "share_of_atoms": 0.5, "formation_energy_eV_per_atom": -2.793, "structure_is_from": "the Materials Project"}, {"formula": "SiO2", "space_group": "P3_221", "share_of_atoms": 0.5, "formation_energy_eV_per_atom": -3.021, "structure_is_from": "the Materials Project"}], "energy_above_that_mixture_meV_per_atom": 101}, "notes_on_the_results": {"notes": ["Through its 8 O, Nb shares edges with 4 Nb and 2 Si, and corners with 4 Si. Through its 4 O, Si shares edges with 2 Nb, and corners with 4 Nb.", "The band gap is indirect, from the zone-boundary point k = (1, 0, 0) to Γ. The least direct gap lies at the zone-boundary point k = (1, 0, 0). Here k is in the reciprocal axes of the conventional cell.", "Without a U, the gap in r²SCAN of a compound with moments on an open d shell can be several times too narrow."]}, "run_times": {"relaxation_and_ground_state": ["The learned potential PET-MAD, first guess at the structure, which DFT may not use (12 atoms): 11 s on 4 vCPUs (Intel Xeon).", "r²SCAN single point, 10 runs: from 6 s (12 atoms, 144 k-points, light settings) to 17 s (12 atoms, 7×7×7 k-mesh, spin-polarised) on 4 vCPUs, summing to 1.7 min.", "r²SCAN single point, 3 runs (24 atoms, spin-polarised, light settings): from 6 s (108 k-points) to 8 s (96 k-points) on 16 vCPUs (AMD EPYC), summing to 21 s.", "r²SCAN relaxation (12 atoms, 192 k-points, spin-polarised, 6 steps): 33 s on 4 vCPUs (AMD EPYC 7R43).", "r²SCAN relaxation (12 atoms, 144 k-points, spin-polarised, 6 steps): 5 s on 16 vCPUs (AMD EPYC).", "r²SCAN single point with band energies, 2 runs (12 atoms, 7×7×7 k-mesh, spin-polarised): 10 s (bands at 6 k-points) and 23 s (bands at 95 k-points) on 4 vCPUs (AMD EPYC 9R45).", "Together these used 19 vCPU-minutes."]}}